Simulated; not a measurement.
{"formula": "Fe2GeI8", "space_group": "C2/m", "property": "electric field gradients and quadrupole couplings", "method": {"name": "r²SCAN+U+rVV10 (U = 2.5 eV on Fe)", "program": "dft", "known_error": "In our tests on 74 crystals, none a known magnet or with a U, 83 quadrupole couplings lay typically 10% from the measured ones, but small ones can be far off, and in four salts with nearly degenerate d orbitals Fe's Mössbauer splittings were mostly 1.6 to 3 times too large."}, "notes": ["The gradients are for atoms at rest. Vzz is the tensor's principal value of largest size. A coupling is the size of eQVzz/h, for the isotope's tabulated quadrupole moment Q (Stone, IAEA, INDC(NDS)-0833, 2021). A site's number counts its element's sites in the structure's order.", "Spin–orbit coupling is left out, which can move the gradients at and beside I. In our tests it moved some heavy elements' by next to nothing, and Bi's in Bi₂Se₃ by over half.", "The gradients are those of the magnetic state, whose order, uneven filling of the orbitals or slight distortion can give a site a gradient or an asymmetry that the structure's symmetry forbids. Where it makes a site's atoms differ, the largest is given. An NQR line leaves out the hyperfine field of that order, which would split it.", "The remaining notes are on the crystal's structure and ground state.", "In our tests on five chlorides and bromides, the gap in r²SCAN with a U was up to 1.5 eV too narrow.", "r²SCAN+U+rVV10 can choose the wrong magnetic order, or give one to a crystal that really has none."], "caution": "The crystal's structure or ground state is in some doubt; see the notes after the results.", "values": {"sites": {"Fe": {"Vzz_1e21_V_per_m2": -3.06, "asymmetry": 0.6}, "Ge": {"Vzz_1e21_V_per_m2": 1.14, "asymmetry": 0.74, "isotope": "73Ge", "quadrupole_coupling_size_MHz": 5.41, "highest_NQR_line_MHz": 0.861}, "I1": {"Vzz_1e21_V_per_m2": 34.4, "asymmetry": 0.7, "Vzz_axis": "at 22° to its shortest bond (to Fe)", "isotope": "127I", "quadrupole_coupling_size_MHz": 572, "highest_NQR_line_MHz": 159}, "I2": {"Vzz_1e21_V_per_m2": 30.1, "asymmetry": 0.0, "Vzz_axis": "towards a neighbouring Fe", "isotope": "127I", "quadrupole_coupling_size_MHz": 500, "highest_NQR_line_MHz": 150}, "I3": {"Vzz_1e21_V_per_m2": -32.7, "asymmetry": 0.27, "Vzz_axis": "at 90° to its shortest bond (to Fe)", "isotope": "127I", "quadrupole_coupling_size_MHz": 545, "highest_NQR_line_MHz": 161}}}, "structure": {"cell": {"a": 14.586, "b": 8.528, "c": 6.899, "beta": 93.24}, "sites": [["Fe", "4i", 0.1747, 0, 0.6228], ["Ge", "2a", 0, 0, 0], ["I", "4i", 0.1754, 0, 0.2503], ["I", "4i", 0.3399, 0, 0.7443], ["I", "8j", 0.086, 0.2382, 0.7513]], "relaxed_in": "r²SCAN+U+rVV10 (U = 2.5 eV on Fe)", "starting_structure": "a calculated one from the Alexandria database"}, "ground_state": {"method": "r²SCAN+U+rVV10", "program": "dft", "energy_above_hull_meV_per_atom": 129, "magnetic_order": "antiferromagnetic"}, "notes_on_the_results": {"notes": ["By Löwdin's projections, I1's p orbital along the axis of Vzz holds 1.61 electrons, and the two across it 1.84 each on average; I2's p orbital along the axis of Vzz holds 1.66 electrons, and the two across it 1.86 each on average; I3's p orbital along the axis of Vzz holds 1.90 electrons, and the two across it 1.68 each on average. These counts move charge from anions to cations, so they compare only between sites with like neighbours, and to about 0.03 electron. In our tests such counts followed large changes of a gradient, but not always those of about 10%.", "The remaining notes are on the crystal's structure and ground state.", "The crystal's relaxation moved far from the starting structure."]}, "run_times": {"this_property": ["r²SCAN+U+rVV10 single point with electric field gradients (22 atoms, 48 k-points, spin-polarised): 2.2 min on 16 vCPUs (Intel Xeon).", "r²SCAN+U+rVV10 single point (22 atoms, 48 k-points, spin-polarised): 67 s on 16 vCPUs (AMD EPYC).", "Together these used 53 vCPU-minutes."]}}